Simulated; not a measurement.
{"formula": "ZrInBi", "space_group": "P4/nmm", "property": "relaxed structure and formation energy", "method": {"name": "r²SCAN+rVV10", "program": "our DFT code"}, "notes": ["A learned potential took the relaxation's first steps, and DFT finished it. No distortion of lower symmetry was looked for, except any that an order of spins or orbitals brings, so the crystal may be unstable against one.", "The values with spin–orbit coupling rest on a further run, with no atom moved. All the others leave it out. In our tests on six compounds, our DFT code and VASP differed by 0.01 eV per atom on average in the coupling's effect on the formation energy.", "The hull is built from a list of measured and predicted phases of these elements, in the same method. Most of those were relaxed by a learned potential and then loosely by DFT, which in a few left the potential's cell as it was.", "In our tests the cohesive energies of 22 transition metals missed by 0.4 eV per atom on average, and a compound carries its elements' errors in proportion.", "Without spin–orbit coupling, which lowers free atoms of Tl, Pb, Bi and Po, the cohesive energy is too high.", "The states at the Fermi level are averaged over about 0.1 eV.", "Our list of phases has no other structure of this formula, so none was compared."], "values": {"formation_energy_eV_per_atom": -0.317, "energy_above_hull_meV_per_atom": 87, "cohesive_energy_eV_per_atom": 4.04, "band_gap_eV": 0.0, "states_at_fermi_level_per_eV_per_atom": 0.43, "unenhanced_sommerfeld_coefficient_mJ_per_K2_per_mol_of_atoms": 1.01, "density_g_per_cm3": 8.97, "volume_Å3_per_atom": 25.61, "magnetic_order": "none", "formation_energy_with_spin_orbit_eV_per_atom": -0.301, "band_gap_with_spin_orbit_eV": 0.0, "states_at_fermi_level_with_spin_orbit_per_eV_per_atom": 0.47, "dimensions_of_bonding": 3, "is_polar": false, "nearest_neighbours_Å": {"Zr–Bi": 3.02, "In–In": 3.21}, "neighbours": {"Zr": "5 Bi (4 at 3.02 and 1 at 3.06 Å), 1 In at 3.26 Å and 4 Zr at 3.34 Å", "In": "4 In at 3.21 Å, 1 Zr at 3.26 Å and 5 Bi (4 at 3.45 and 1 at 3.68 Å)", "Bi": "5 Zr (4 at 3.02 and 1 at 3.06 Å) and 5 In (4 at 3.45 and 1 at 3.68 Å)"}, "shortest_distances_of_other_pairs_Å": {"Bi–Bi": 3.92}, "lowest_mixture_of_other_formulas": [{"formula": "ZrBi2", "space_group": "Pnnm", "share_of_atoms": 0.5, "formation_energy_eV_per_atom": -0.387, "structure_is_from": "the Materials Project"}, {"formula": "ZrIn2", "space_group": "I4_1/amd", "share_of_atoms": 0.5, "formation_energy_eV_per_atom": -0.422, "structure_is_from": "the Materials Project"}], "energy_above_that_mixture_meV_per_atom": 87}, "structure": {"origin_choice": 2, "cell": {"a": 3.92, "c": 9.998}, "sites": [["Zr", "2c", 0.25, 0.25, 0.0932], ["In", "2c", 0.25, 0.25, 0.4188], ["Bi", "2c", 0.25, 0.25, 0.7871]], "relaxed_in": "r²SCAN+rVV10", "before_relaxation": {"source": "a calculated one from the Alexandria database", "space_group": "P4/nmm", "origin_choice": 2, "cell": {"a": 3.95, "c": 10.161}, "sites": [["Zr", "2c", 0.25, 0.25, 0.0902], ["In", "2c", 0.25, 0.25, 0.4159], ["Bi", "2c", 0.25, 0.25, 0.7869]]}}, "notes_on_the_results": {"notes": ["The formation energy is relative to ω-Zr (lower in r²SCAN+rVV10 than its usual form), fcc In and rhombohedral Bi.", "No lower state came from starting with parallel or opposed spins."], "on_the_method": {"known_error": "On compounds with a large volume per atom in our tests, it missed measured formation enthalpies by 0.06 eV per atom and volumes by 1.7% on average. Its competing phases and elements may have used any of our builds. Put on one zero, their energies agreed within 0.13 meV per atom in nine of ten, but about one magnetic run in fifty ended in another state."}}, "run_times": {"relaxation_and_ground_state": ["The learned potential PET-MAD, first guess at the structure, which DFT may not use (6 atoms): 12 s on 4 vCPUs (AMD EPYC).", "Our DFT code, r²SCAN+rVV10 single point, 10 runs: from 7 s (6 atoms, 200 k-points, light settings) to 20 s (12 atoms, 100 k-points, spin-polarised, light settings) on 4 vCPUs (AMD EPYC), summing to 2.1 min.", "Our DFT code, r²SCAN+rVV10 single point, 2 runs (12 atoms, spin-polarised, light settings): 10 s (100 k-points) and 10 s (128 k-points) on 16 vCPUs (AMD EPYC).", "Our DFT code, r²SCAN+rVV10 relaxation (6 atoms, 256 k-points, 6 steps): 19 s on 4 vCPUs (AMD EPYC).", "Our DFT code, r²SCAN+rVV10 single point with band energies (6 atoms, 294 k-points, bands at 156 k-points): 6 s on 16 vCPUs (AMD EPYC).", "Our DFT code, r²SCAN+rVV10 single point with density of states (6 atoms, 128 k-points, 1,024-point k-mesh for the density of states): 19 s on 4 vCPUs (AMD EPYC).", "Our DFT code, r²SCAN+rVV10+SOC single point with density of states (6 atoms, 128 k-points, 1,024-point k-mesh for the density of states): 16 s on 16 vCPUs (AMD EPYC).", "Together these used 23 vCPU-minutes."]}}